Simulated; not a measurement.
{"formula": "RbNaHfF6", "space_group": "P-31c", "property": "effective masses", "method": {"name": "r²SCAN without spin–orbit coupling or phonons, as the bare bands' conductivity masses, averaged over each edge's carriers at 300 K", "program": "The DFT code and BoltzTraP2 26.3.1", "known_error": "We have no test on bands as narrow as its holes', whose masses depend strongly on the functional, and whose real carriers often hop as small polarons, while in our tests the electrons' masses of 12 semiconductors were 8% off HSE06's."}, "notes": ["A carrier's mass is the harmonic mean over directions.", "The distance to the next band is the least at one k-point, among the states within 0.1 eV of the edge.", "The remaining notes are on the crystal's structure and ground state.", "The gap of a halide in r²SCAN is typically 25 to 35% too narrow, by our tests."], "values": {"electron_mass_mₑ": 0.62, "electron_masses_by_direction_mₑ": {"in the ab plane": 0.61, "along c": 0.63}, "electron_density_of_states_mass_mₑ": 0.61, "effective_density_of_conduction_states_at_300_K_per_cm3": 1.2e+19, "conduction_bottom_at": "Γ", "distance_to_the_next_conduction_band_eV": 0.68, "hole_mass_mₑ": 38, "hole_masses_by_direction_mₑ": {"in the ab plane": 43, "along c": 30}, "hole_density_of_states_mass_mₑ": 39, "effective_density_of_valence_states_at_300_K_per_cm3": 6.1e+21, "valence_top_at": "Γ", "distance_to_the_next_valence_band_eV": 0.0}, "structure": {"cell": {"a": 5.827, "c": 11.611}, "sites": [["Rb", "2b", 0, 0, 0], ["Na", "2c", "1/3", "2/3", 0.25], ["Hf", "2d", "2/3", "1/3", 0.25], ["F", "12i", 0.0366, 0.3964, 0.6528]], "relaxed_in": "r²SCAN", "starting_structure": "a calculated one from the Alexandria database"}, "ground_state": {"method": "r²SCAN", "program": "dft", "energy_above_hull_meV_per_atom": 28, "magnetic_order": "none"}, "notes_on_the_results": {"notes": ["The interpolation failed our checks on a uniform k-mesh of 196 points, so these masses are from one of 500, with any finer points near the band edges."]}, "run_times": {"this_property": ["r²SCAN single point with band energies (18 atoms, 32 k-points, bands at 28 k-points): 11 s on 4 vCPUs (AMD EPYC).", "r²SCAN single point with band energies, 10 runs (18 atoms, 32 k-points): from 10 s (bands at 77 k-points) to 39 s (bands at 320 k-points) on 16 vCPUs (AMD EPYC), summing to 3.1 min.", "BoltzTraP2, band interpolation and Boltzmann transport, 2 runs (18 atoms, 18 bands): 6 s (124 irreducible k-points) and 59 s (497 irreducible k-points) on 4 vCPUs (Intel Xeon).", "Together these used 55 vCPU-minutes."]}}